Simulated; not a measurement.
{"reaction": "[CdI2]2 → 2 CdI2", "what": "Splitting the dimer of cadmium diiodide, in the gas", "about": "Each species is calculated as one uncharged molecule in vacuum, in its lowest form found, whatever its form in a real solid, liquid or vapour. Molecules are chosen to fill series, and some have never been made.", "series": ["Splitting the dimer of MI2, in the gas", "Splitting the dimer of CdZ2, in the gas"], "method": {"program": "The DFT code, in Gaussian basis sets, with all electrons and scalar relativity (X2C).", "structures": "Shapes, conformers and spins were searched with the learned potential OrbMol-v2. The lowest few of each spin were then relaxed in PBE0-D3(BJ), which also gave the harmonic vibrations. That used x2c-TZVPPall on C and H, and the energies' basis on other atoms.", "energies": "Single points on those structures, each with a search for lower electronic states, in x2c-TZVPPall (quadruple zeta from K on) with added diffuse functions, and with no counterpoise correction. Open shells are unrestricted, and so is a singlet where that lowers it. Each species has the spin that is lowest in ωB97M-V, which is the main method. ωB97M(2) is a double hybrid.", "CCSD(T)": "On restricted Hartree–Fock orbitals, in x2c-TZVPPall, plus MP2's change on going to x2c-QZVPPall with added diffuse functions. Hf to Hg instead have cc-pwCVTZ-PP and cc-pwCVQZ-PP, with core potentials. The valence is correlated, with any shells just under it, and the rest is frozen. It isn't extrapolated to a complete basis.", "thermal_terms": "An ideal gas at 1 bar, of rigid rotors with PBE0-D3(BJ)'s unscaled harmonic vibrations. The entropy of modes under about 100 cm⁻¹ is damped by Grimme's formula. Only one conformer counts, so entropies and free energies of floppy molecules are rough. All the methods share these terms, and the spin–orbit shift.", "charges_and_bond_orders": "Intrinsic charges and spin populations come from the DFT code's own form of intrinsic atomic orbitals, and bond orders are Wiberg–Mayer indices in similar orbitals.", "spin_orbit_coupling": "Its shift is that of self-consistent two-component PBE0, in a triple-zeta basis with spin–orbit core potentials on heavy atoms. A light degenerate radical has its first-order lowering instead, and a free F, Cl or Br atom has its hydride's shift plus that lowering (an atom's from the DFT code's built-in PBE atom)."}, "check_against_measurements": "This reaction counts as unchecked, as the check had too few cases like it. On 20 measured enthalpies of splitting dimers (halides of Li, Na, K, Al, Ga, In, Sn and Fe, and Al2Me6), ωB97M-V is off by a mean of 5 kJ/mol (3.1%), and passes the marks that were set beforehand.", "check_of_the_search": "Of 139 random reactions that were searched again, with 2.5 times the effort and other random starts, 0 of 263 species and 2 of 32 saddles came out over 4 kJ/mol lower. The largest fall in a barrier was 41 kJ/mol (13%). The reaction enthalpies moved by a mean of 0.1 kJ/mol (0.04%). That leaves out 1 whose repeat hadn't ended.", "products_less_reactants": {"enthalpy_at_298_K_kJ_per_mol": {"ωB97M-V": 81.5, "PBE0-D3(BJ)": 84.6, "r²SCAN-D4": 82.2, "ωB97M(2)": 83.8, "CCSD(T)": 81.5}, "agreement": "The 5 values agree on its sign. They span 3 kJ/mol, or 4% of ωB97M-V's.", "its_parts_kJ_per_mol": {"ωB97M-V electronic energy": 84.2, "spin–orbit shift": -0.4, "PBE0-D3(BJ) zero-point energy": -0.8, "heating to 298 K": -1.6}, "PBE0-D3(BJ)_entropy_at_298_K_J_per_mol_K": 134, "ωB97M-V_Gibbs_energy_at_1_bar_kJ_per_mol": {"298 K": 41, "500 K": 12, "700 K": -18}, "D3(BJ)_dispersion's_part_of_PBE0's_value_kJ_per_mol": 19.7}, "ceilings_on_the_rate": {"method": "A rough ceiling, as no path was searched: the equilibrium constant, times the rate at which the two products would rejoin if every collision of hard spheres 5 Å across did so, and at most kT/h. A barrier to rejoining, a change of spin or the need to line up makes the real rate lower, perhaps by powers of ten. It's the forward rate alone, in the high-pressure limit, so a small molecule at a reactor's pressure can be far slower, and a surface far faster. The rates aren't checked against measurements, and an error of 10 kJ/mol changes one 8-fold at 300 °C. The methods share their entropies, whose error can be tenfold too, and isn't in the spread.", "200 °C": {"log10_of_the_rate_per_s": {"ωB97M-V": 7.4, "PBE0-D3(BJ)": 7.1, "r²SCAN-D4": 7.3, "ωB97M(2)": 7.2, "CCSD(T)": 7.4}, "spread_across_methods_in_powers_of_ten": 0.3, "in_ωB97M-V": {"set_by": "the products' parting", "ΔH_kJ_per_mol": 80, "log10_of_the_prefactor_of_exp(−ΔH/RT)_per_s": 16.2}}, "300 °C": {"log10_of_the_rate_per_s": {"ωB97M-V": 9.0, "PBE0-D3(BJ)": 8.7, "r²SCAN-D4": 9.0, "ωB97M(2)": 8.8, "CCSD(T)": 9.0}, "spread_across_methods_in_powers_of_ten": 0.3, "in_ωB97M-V": {"set_by": "the products' parting", "ΔH_kJ_per_mol": 79, "log10_of_the_prefactor_of_exp(−ΔH/RT)_per_s": 16.2}}, "400 °C": {"log10_of_the_rate_per_s": {"ωB97M-V": 10.2, "PBE0-D3(BJ)": 9.9, "r²SCAN-D4": 10.1, "ωB97M(2)": 10.0, "CCSD(T)": 10.2}, "spread_across_methods_in_powers_of_ten": 0.2, "in_ωB97M-V": {"set_by": "the products' parting", "ΔH_kJ_per_mol": 78, "log10_of_the_prefactor_of_exp(−ΔH/RT)_per_s": 16.2}}}, "species": [{"species": "[CdI2]2", "name": "cadmium diiodide dimer", "formula": "Cd2I4", "spin": "singlet", "starts_relaxed": {"by the learned potential": 40, "by DFT, until clearly higher": 3}, "in_PBE0-D3(BJ)": {"bonds_to_the_centre": [{"ligand": "I", "count": 2, "distances_Å": {"Cd–I": 2.608}, "bond_order": 0.56, "relaxed_force_constant_N_per_m": 151, "ligand's_intrinsic_charge_e": -0.6}, {"ligand": "I", "count": 2, "binds": "bridging", "distances_Å": {"Cd–I": [2.797, 2.799]}, "sum_of_those_bonds'_orders": 0.59, "ligand's_intrinsic_charge_e": -0.6}], "angles_degrees": {"I–Cd–I": [97, 132]}, "distance_between_the_centres_Å": 3.717, "bond_order_between_the_centres": 0.0, "centre's_charge_e": {"intrinsic": 1.2, "Bader": 0.81}, "dipole_moment_D": 0.03, "highest_filled_level_eV": -7.51, "orbital_gap_eV": 5.08, "zero_point_energy_kJ_per_mol": 7.0, "entropy_at_298_K_J_per_mol_K": 497, "strongest_harmonic_infrared_bands_[cm⁻¹,km/mol]": [[114, 7], [151, 25], [217, 76]], "atoms_Å": "Cd 0.000 0.000 0.000; I -1.366 -0.343 -2.195; I 1.117 -1.827 1.800; Cd 1.929 0.494 3.138; I 3.270 0.836 5.348; I 0.826 2.320 1.330"}}, {"species": "CdI2", "name": "cadmium diiodide", "formula": "CdI2", "spin": "singlet", "starts_relaxed": {"by the learned potential": 8, "by DFT, until clearly higher": 3}, "in_PBE0-D3(BJ)": {"bonds_to_the_centre": [{"ligand": "I", "count": 2, "distances_Å": {"Cd–I": 2.579}, "bond_order": 0.57, "relaxed_force_constant_N_per_m": 164, "ligand's_intrinsic_charge_e": -0.58}], "angles_degrees": {"I–Cd–I": [180]}, "centre's_charge_e": {"intrinsic": 1.16, "Bader": 0.78}, "dipole_moment_D": 0.0, "highest_filled_level_eV": -7.73, "orbital_gap_eV": 5.46, "zero_point_energy_kJ_per_mol": 3.1, "entropy_at_298_K_J_per_mol_K": 316, "strongest_harmonic_infrared_bands_[cm⁻¹,km/mol]": [[266, 32]], "atoms_Å": "Cd 0.000 0.000 0.000; I -1.419 -2.095 -0.496; I 1.419 2.095 0.493"}}], "notes_on_the_results": {"remarks": ["The dimer is bridged by 2 I."]}, "run_times": ["search over shapes, conformers and spins, with the learned potential OrbMol-v2, 2 runs (3 to 6 atoms): 10 to 73 s each on 4 vCPUs (AMD EPYC, Intel Xeon).", "PBE0-D3(BJ) relaxations and vibrations, in the DFT code (6 atoms): 1,422 s on 8 vCPUs (Intel Xeon).", "single points in four functionals, with PBE0's charges and bond orders, in the DFT code (6 atoms): 210 s on 8 vCPUs (AMD EPYC).", "PBE0-D3(BJ) relaxations and vibrations, in the DFT code (3 atoms): 276 s on 4 vCPUs (AMD EPYC).", "single points in four functionals, with PBE0's charges and bond orders, in the DFT code (3 atoms): 102 s on 4 vCPUs (AMD EPYC).", "PBE0 single points without and with spin–orbit coupling, in the DFT code (6 atoms): 34 s on 8 vCPUs (AMD EPYC).", "CCSD(T) in a triple-zeta basis, and MP2 in a quadruple-zeta one, in the DFT code (6 atoms): 17 s on one H200.", "PBE0 single points without and with spin–orbit coupling, in the DFT code (3 atoms): 10 s on 4 vCPUs (AMD EPYC).", "CCSD(T) in a triple-zeta basis, and MP2 in a quadruple-zeta one, in the DFT code (3 atoms): 16 s on 8 vCPUs (AMD EPYC)."]}